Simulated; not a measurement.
{"formula": "Sr2Cu2Al", "space_group": "R-3m", "property": "relaxed structure and formation energy", "method": {"name": "r²SCAN+rVV10", "program": "dft", "known_error": "On layered crystals in our tests, it missed measured formation enthalpies by 0.08 eV per atom and volumes by 1.9% on average. Its competing phases and elements may have used any of our builds. Put on one zero, their energies agreed within 0.13 meV per atom in nine of ten, but about one magnetic run in fifty ended in another state."}, "notes": ["A learned potential took the relaxation's first steps, and DFT finished it. No distortion of lower symmetry was looked for, except any that an order of spins or orbitals brings, so the crystal may be unstable against one.", "The hull is built from a list of measured and predicted phases of these elements, in the same method. Most of those were relaxed by a learned potential and then loosely by DFT, which in a few left the potential's cell as it was.", "In our tests the cohesive energies of 22 transition metals missed by 0.4 eV per atom on average, and a compound carries its elements' errors in proportion.", "The states at the Fermi level are averaged over about 0.1 eV.", "The formation energy is relative to fcc Sr (ferromagnetic in r²SCAN+rVV10, unlike the real metal; the moments lower that metal by about 8 meV per Sr atom), fcc Cu and fcc Al.", "Our list of phases has no other structure of this formula, so none was compared."], "caution": "Some of these results are doubtful; see the notes after them.", "values": {"formation_energy_eV_per_atom": -0.164, "energy_above_hull_meV_per_atom": 25, "cohesive_energy_eV_per_atom": 3.34, "band_gap_eV": 0.0, "states_at_fermi_level_per_eV_per_atom": 0.65, "unenhanced_sommerfeld_coefficient_mJ_per_K2_per_mol_of_atoms": 1.52, "density_g_per_cm3": 3.81, "volume_Å3_per_atom": 28.73, "magnetic_order": "none", "dimensions_of_bonding": 2, "is_polar": false, "nearest_neighbours_Å": {"Cu–Al": 2.48, "Sr–Cu": 2.97}, "neighbours": {"Sr": "4 Cu (1 at 2.97 and 3 at 3.28 Å)", "Cu": "3 Al at 2.48 Å, 3 Cu at 2.58 Å and 4 Sr (1 at 2.97 and 3 at 3.28 Å)", "Al": "6 Cu at 2.48 Å"}, "shortest_distances_of_other_pairs_Å": {"Sr–Al": 3.56}, "lowest_mixture_of_other_formulas": [{"formula": "SrCu2Al", "space_group": "R-3m", "share_of_atoms": 0.8, "formation_energy_eV_per_atom": -0.237, "structure_is_by_analogy": true}, {"formula": "Sr", "share_of_atoms": 0.2}], "energy_above_that_mixture_meV_per_atom": 25}, "structure": {"cell": {"a": 4.247, "c": 27.587}, "sites": [["Sr", "6c", 0, 0, 0.4267], ["Cu", "6c", 0, 0, 0.319], ["Al", "3a", 0, 0, 0]], "relaxed_in": "r²SCAN+rVV10", "before_relaxation": {"source": "a calculated one from the Alexandria database", "space_group": "R-3m", "cell": {"a": 4.296, "c": 27.898}, "sites": [["Sr", "6c", 0, 0, 0.4257], ["Cu", "6c", 0, 0, 0.3182], ["Al", "3a", 0, 0, 0]]}}, "notes_on_the_results": {"notes": ["In a separate calculation of its elastic constants at 0 K, a strain lowered the structure's energy, so it came out mechanically unstable. These values are for it undistorted.", "The strongest bonds, judged by their lengths, form layers, and the shortest contact between those is Sr–Sr at 4.04 Å.", "The relaxed crystal is itself among the listed phases, one from Alexandria.", "Weak moments appear on a coarse mesh of k-points, but the finest leaves only a net 0.13 μB in its cell of 5 atoms, which counts as a trace.", "The Sr–Sr contact of 4.04 Å isn't counted as a bond, but is at most 5% longer than the bonds in Sr metal, so the crystal's bonding may well be three-dimensional after all."]}, "run_times": {"relaxation_and_ground_state": ["The learned potential PET-MAD, first guess at the structure, which DFT may not use (5 atoms): 14 s on 4 vCPUs (AMD EPYC).", "r²SCAN+rVV10 single point, 4 runs (5 atoms): from 9 s (81 k-points, spin-polarised) to 16 s (338 k-points, spin-polarised, light settings) on 4 vCPUs (AMD EPYC), summing to 47 s.", "r²SCAN+rVV10 single point (5 atoms, 722 k-points, spin-polarised): 11 s on 16 vCPUs (AMD EPYC).", "r²SCAN+rVV10 relaxation, 2 runs (5 atoms, 338 k-points, spin-polarised, 6 steps): 16 to 18 s each on 16 vCPUs (AMD EPYC).", "r²SCAN+rVV10 single point with band energies (5 atoms, 392 k-points, bands at 180 k-points): 6 s on 16 vCPUs (AMD EPYC).", "Together these used 18 vCPU-minutes."]}}